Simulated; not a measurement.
{"formula": "HgO", "space_group": "Pnma", "property": "effective masses", "method": {"name": "r²SCAN+rVV10 without spin–orbit coupling or phonons, as the bare bands' conductivity masses, averaged over each edge's carriers at 300 K", "program": "The DFT code and BoltzTraP2 26.3.1", "known_error": "In our tests against HSE06 with spin–orbit coupling, r²SCAN's mean masses were 8% off for the electrons of 12 semiconductors and 13% off for the holes of nine, which were mostly too light."}, "notes": ["A carrier's mass is the harmonic mean over directions.", "The distance to the next band is the least at one k-point, among the states within 0.1 eV of the edge.", "Spin–orbit coupling on its heavy atoms can change the masses markedly.", "Coordinates of k are in the reciprocal axes of the conventional cell.", "The remaining notes are on the crystal's structure and ground state.", "The gap in r²SCAN+rVV10 is typically 20 to 30% too narrow, by our tests."], "caution": "Some of these results are doubtful; see the notes after them.", "structure": {"cell": {"a": 6.642, "b": 5.483, "c": 3.519}, "sites": [["Hg", "4c", 0.1143, 0.25, 0.2491], ["O", "4c", 0.3634, 0.25, 0.5858]], "relaxed_in": "r²SCAN+rVV10", "starting_structure": "a measured one from the Crystallography Open Database"}, "values": {"electron_mass_mₑ": 1.2, "electron_masses_by_direction_mₑ": {"along a": 0.6, "along c": 1.7, "along b": 3.9}, "electron_density_of_states_mass_mₑ": 2.6, "effective_density_of_conduction_states_at_300_K_per_cm3": 1.1e+20, "conduction_bottom_at": "near k = (0, 0, 0.1)", "distance_to_the_next_conduction_band_eV": 1.38, "hole_mass_mₑ": 1.3, "hole_masses_by_direction_mₑ": {"along b": 0.68, "along a": 1.4, "along c": 5.7}, "hole_density_of_states_mass_mₑ": 5.0, "effective_density_of_valence_states_at_300_K_per_cm3": 2.8e+20, "valence_top_at": "near k = (0, 0.5, 0.19)", "distance_to_the_next_valence_band_eV": 0.0}, "ground_state": {"method": "r²SCAN+rVV10", "program": "dft", "energy_above_hull_meV_per_atom": 0, "magnetic_order": "none"}, "notes_on_the_results": {"notes": ["Two bands meet at the valence top.", "HSE06 puts the conduction bottom at Γ, so the electrons' masses may differ from these."]}, "run_times": {"this_property": ["r²SCAN+rVV10 single point with band energies, 2 runs (8 atoms, 80 k-points): 6 s (bands at 2 k-points) and 10 s (bands at 84 k-points) on 4 vCPUs (AMD EPYC).", "r²SCAN+rVV10 single point with band energies, 5 runs (8 atoms, 80 k-points): from 5 s (bands at 161 k-points) to 7 s (bands at 320 k-points) on 16 vCPUs (AMD EPYC), summing to 30 s.", "BoltzTraP2, band interpolation and Boltzmann transport (8 atoms, 5 bands, 745 irreducible k-points): 36 s on 4 vCPUs (Intel Xeon).", "Together these used 11 vCPU-minutes."]}}